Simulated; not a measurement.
{"property": "binding of a point defect to a dislocation", "host": "SiC", "host_structure": "4H", "dislocation": "basal 30° Shockley partial", "burgers_vector": "1/3⟨1-100⟩, 1.78 Å long", "line": "⟨11-20⟩", "glide_plane": "(0001)", "core": "Si core", "form": "glide set, with its core atoms paired along the line", "defect": "interstitial Al", "series": ["Interstitials at the basal 30° Shockley partial (Si core) in 4H-SiC, by defect", "Interstitial Al at the dislocations of 4H-SiC, by dislocation"], "definition": "The defect's energy in the perfect crystal less that at its best place found at the core, each over the same cell without it, so that a positive value means attraction. The defect is defined by the atoms added and removed, and may take any shape. The main value has the Fermi level at the middle of each method's own gap, and on each side the charge that HSE06 makes stable there, among those found. The cores' own bands keep their filling.", "cell": "A periodic cell of 896 atoms, 12.3 Å long along the line, has two straight dislocations of opposite sign, joined by a ribbon of single Shockley stacking fault. Each lies 17 Å from the nearest other, and the cell was strained to cancel its mean stress, except along the line. The two cores are chemically unlike. One dislocation takes the defect.", "method": "Plane-wave PAW DFT in our DFT code, at 0 K, with no vibrations or spin–orbit coupling. Every run has a cutoff of 330 eV (the middle of its fade, and below the program's default for many elements) and Gaussian smearing of 0.01 eV. r²SCAN relaxed the structures, at its own lattice. The values in HSE06 and a dielectric-dependent r²SCAN hybrid (15.1% exact exchange, which is 1/ε∞ in r²SCAN) are single points on those. Each supercell's energy follows our DFT code's search for lower electronic states, magnetic ones included. The reference is a perfect supercell of 896 atoms with the same length along the line. Forces are under 0.02 eV/Å, at the k-point (¼, ¼, ¼). Charged cells have Kumagai and Oba's correction, with r²SCAN's static permittivity (a mean of 10.0), and the two cells are aligned by the potential at the atoms farthest from the cores. A charge counts only where our own test finds its carriers bound to the defect, and not spread through the cell or along a core. A carrier that only a hybrid's own relaxation would trap is missed.", "search": "At the core the learned potential PET-MAD made 96 relaxations, from unlike hollows and other places and from random leaps. At each charge of the main search another learned potential relaxed 76 starts. In 232 more in all, the interstitial had changed places with a near atom. DFT relaxed 31 structures: the lowest of those, and at other charges its own lowest and some with a bond opened. The perfect crystal was searched likewise, with 24 in DFT.", "known_errors": "This kind of calculation missed its small check against measurements. In Si, r²SCAN binds neutral O 44% and neutral B 90% more strongly than measured, and neutral Au 53% more weakly, though measurements average over sites. A weaker check of sites, mostly against images of nitride alloys, passed with 9 of 10: in eight cases in GaN, AlN and diamond (four from one experiment) r²SCAN puts the solute on the observed side of the core, as its size alone would, and in GaN it picks the dislocation that gathers more Al, but not the one that gathers more Mg. Binding energies in other hosts, and the charge levels, are unchecked. In 15 repeats, a cell with 1.8 times the atoms changed r²SCAN's binding by 0.025 eV (3%) on average, and by up to 0.08 eV (20%) for a charged dopant in GaAs. In 5, a longer line changed it by 0.016 eV (1%) on average. In 29 random cases, two searches from different seeds, one twice as wide and neither with exchanges of atoms, gave main values within 0.05 eV in 25. For a vacancy and an interstitial in SiC they differed by 0.6 and 0.7 eV (19 and 66%). In 6 cases the energy at some charge differed by over 0.1 eV, so the other charges and the levels are less sure. On 67 bindings in 14 semiconductors, r²SCAN in VASP differed by 0.024 eV (2%) on average, and at most by 0.18 eV (43%), for Cu in InP. That leaves out five in which VASP ended in another spin state, and those in which it gave no value. In 58 tests of r²SCAN, PBEsol and RPBE on small cells, these settings gave forces within 0.5% of those at 600 eV with the default cores.", "charge": {"at_the_core": 3, "in_the_perfect_crystal": 3}, "binding_energy_eV": {"r²SCAN": 1.35, "HSE06": 1.36, "dielectric-dependent r²SCAN hybrid": 1.31}, "agreement": "All find attraction. They span 0.05 eV, or 4% of their mean size.", "by_charge": {"+3": {"r²SCAN at the core": "4 C + 3 Si at 1.99–2.48 Å, 0.0 μB", "r²SCAN in the perfect crystal": "4 C at 1.89 Å, 0.0 μB", "binding_eV": {"r²SCAN": 1.35, "HSE06": 1.36}}, "+2": {"r²SCAN at the core": "4 C + 3 Si at 2.03–2.42 Å, 1.0 μB", "r²SCAN in the perfect crystal": "4 C + 3 Si at 1.89–2.35 Å, 1.0 μB", "binding_eV": {"r²SCAN": 1.7}}, "+1": {"r²SCAN at the core": "3 C + 1 Si at 1.91–2.33 Å, 0.0 μB", "r²SCAN in the perfect crystal": "4 C + 1 Si at 1.89–2.36 Å, 0.0 μB", "binding_eV": {"r²SCAN": 2.08, "HSE06": 2.15}}, "0": {"r²SCAN at the core": "4 C + 1 Si at 1.95–2.39 Å, 1.0 μB", "r²SCAN in the perfect crystal": "5 C + 1 Si at 1.84–2.29 Å, 1.0 μB, and metastable, as freeing carriers to a band gains 0.21 eV"}, "−1": {"r²SCAN at the core": "4 C at 1.93–2.17 Å, 0.0 μB", "r²SCAN in the perfect crystal": "leaves electrons in a band"}, "−3": {"r²SCAN at the core": "leaves electrons in a band", "r²SCAN in the perfect crystal": "not calculated"}}, "charge_levels": {"about": "Transitions between the charges that count, in eV above the perfect crystal's valence edge, so with no shallow, hydrogen-like ones. HSE06 has only the charges that r²SCAN makes stable, or nearly so, in or near its gap, at the core or in the crystal. The core's are given only within the window in which the clean core stays neutral, as judged by the clean array's bands and by opening a bond to trap two carriers.", "r²SCAN": {"crystal's_gap": 2.61, "in_the_perfect_crystal": {"+3/+1": 1.76}, "window": [0.44, 2.44], "at_the_core": {"+3/+1": 1.4, "+1/0": 1.65, "0/−1": 2.11}, "binding_eV_with_the_Fermi_level_at_the_window's_ends": [1.35, 3.2]}, "HSE06": {"crystal's_gap": 3.14, "in_the_perfect_crystal": {"+3/+1": 2.18}, "window": [0.72, 2.96], "at_the_core": {"+3/+1": 1.78, "+1/0": 2.09, "0/−1": 2.44}, "binding_eV_with_the_Fermi_level_at_the_window's_ends": [1.36, 3.54]}}, "by_place": {"about": "r²SCAN's binding at each unlike place that it relaxed, with the charge +1 there and in the perfect crystal.", "columns": ["x from the core's middle (Å)", "y", "the clean site's volume (% over the crystal's)", "nearest atoms", "binding (eV)"], "rows": [[-0.1, -1.6, 5.2, "3 C + 1 Si at 1.91–2.33 Å", 2.08], [-0.3, -1.3, 3.4, "3 C + 2 Si at 1.94–2.42 Å", 1.76], [-1.3, -2.6, 3.5, "4 C + 1 Si at 1.93–2.39 Å", 1.75], [-0.4, -1.8, 5.1, "3 C + 1 Si at 1.85–2.25 Å", 1.58], [0.2, 0.5, 3.8, "3 C at 1.87–1.97 Å", 1.31], [-0.1, -0.8, 5.3, "4 C + 3 Si at 2.04–2.38 Å", 1.16], [-0.6, 1.3, 1.7, "4 C + 4 Si at 1.96–2.36 Å", 0.44]]}, "structures_in_r²SCAN": {"about": "Of the main states. Atoms are given in Å from the guest, with z along the line, and at the core y normal to (0001). The crystal's nearest neighbours are 1.89 Å apart. An interstitial's clean site is the six nearest atoms of the clean cell. A Löwdin charge depends on its basis, and suits only a comparison of the two places.", "clean_core": {"period_ang": 6.16, "in_6.16_ang_of_line": {"rings_of_3_4_5_or_7_atoms": {"5": 3}, "atoms_without_their_four_usual_neighbours": {"Si bonded to 3 C and 1 Si": 2}}, "shortest_and_longest_bonds_ang": {"Si–C": [1.83, 1.99], "Si–Si": [2.36, 2.36]}, "least_and_greatest_bond_angle_deg": [91, 124]}, "at_the_core": {"ang_from_the_core's_middle": 0.8, "side": "away from the extra half-plane (stretched)", "clean_site's_Voronoi_volume_percent_over_the_crystal's": 5.3, "electron's_potential_energy_at_the_clean_site_over_the_far_atoms'_eV": -0.06, "nearest_atoms": "4 C + 3 Si at 1.99–2.48 Å", "host_atoms_that_moved_over_0.3_bonds": 0, "Lowdin_charge_e": 0.96, "moment_added_to_the_cell_muB": 0.0, "charge_correction_eV": 0.64, "atoms": ["Al 0.00 0.00 0.00", "C -1.28 0.43 -1.47", "C -0.16 -1.98 0.38", "C 1.72 0.43 0.97", "C -1.35 0.44 1.51", "Si 0.24 1.42 1.84", "Si -1.25 -1.55 -1.37", "Si 1.79 -1.55 0.75", "Si -2.34 1.14 0.00", "Si 0.29 1.32 -2.25", "Si -1.17 -1.48 1.91", "C 1.88 0.40 -2.04", "Si 2.77 1.08 -0.52", "Si 1.69 -1.48 -2.38"]}, "in_the_perfect_crystal": {"nearest_atoms": "4 C at 1.89 Å", "host_atoms_that_moved_over_0.3_bonds": 0, "Lowdin_charge_e": 0.89, "moment_added_to_the_cell_muB": 0.0, "charge_correction_eV": 0.64, "atoms": ["Al 0.00 0.00 0.00", "C -0.89 0.63 -1.54", "C -0.89 0.63 1.54", "C 0.00 -1.89 0.00", "C 1.78 0.63 0.00", "Si 0.97 1.38 1.67", "Si 0.97 1.38 -1.67", "Si -0.97 -1.39 -1.67", "Si -0.97 -1.39 1.67", "Si -1.94 1.38 0.00", "Si 1.94 -1.39 0.00"]}}, "run_times": ["r²SCAN relaxation of the host alone in the dipole's cell, with a search for lower electronic states, in our DFT code (896 atoms): 552 s on 32 vCPUs (AMD EPYC).", "a search of a defect's sites and shapes, with the learned potential PET-MAD, 2 runs (896 atoms): 542 to 650 s each on 16 vCPUs (AMD EPYC).", "r²SCAN relaxation of the defect in the dipole's cell, with a search for lower electronic states, in our DFT code, 31 runs (897 atoms): 34 to 158 s each on one H100.", "relaxations with a learned potential, and not DFT, 18 runs (897 atoms): 14 to 36 s each on one shared H100.", "r²SCAN relaxation of the host after the guest has left, in the dipole's cell, with a search for lower electronic states, in our DFT code, 8 runs (896 atoms): 34 to 60 s each on one H100.", "HSE06 single point of the defect in the dipole's cell, with a search for lower electronic states, in our DFT code, 4 runs (897 atoms): 61 to 64 s each on one H100.", "HSE06 single point of the host alone in the dipole's cell, with a search for lower electronic states, in our DFT code (896 atoms): 57 s on one H200.", "r²SCAN relaxation of carriers that the clean core traps, in the dipole's cell, with a search for lower electronic states, in our DFT code, 2 runs (896 atoms): 548 to 551 s each on 32 vCPUs (AMD EPYC).", "HSE06 single point of carriers that the clean core traps, in the dipole's cell, with a search for lower electronic states, in our DFT code (896 atoms): 56 s on one H200.", "dielectric-dependent r²SCAN hybrid single point of the defect in the dipole's cell, with a search for lower electronic states, in our DFT code (897 atoms): 85 s on one H100.", "dielectric-dependent r²SCAN hybrid single point of the host alone in the dipole's cell, with a search for lower electronic states, in our DFT code (896 atoms): 78 s on one H200.", "r²SCAN relaxation of the host alone in the perfect supercell, with a search for lower electronic states, in our DFT code (896 atoms): 455 s on 32 vCPUs (AMD EPYC).", "r²SCAN relaxation of the defect in the perfect supercell, with a search for lower electronic states, in our DFT code, 24 runs (897 atoms): 32 to 160 s each on one H100.", "HSE06 single point of the defect in the perfect supercell, with a search for lower electronic states, in our DFT code, 3 runs (897 atoms): 63 to 69 s each on one H100.", "HSE06 single point of the host alone in the perfect supercell, with a search for lower electronic states, in our DFT code (896 atoms): 61 s on one H200.", "dielectric-dependent r²SCAN hybrid single point of the defect in the perfect supercell, with a search for lower electronic states, in our DFT code (897 atoms): 84 s on one H100.", "dielectric-dependent r²SCAN hybrid single point of the host alone in the perfect supercell, with a search for lower electronic states, in our DFT code (896 atoms): 88 s on one H100."]}